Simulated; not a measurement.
{"formula": "KBaYSi2O7", "space_group": "P2_1/c", "property": "point defect", "of": {"defect": "Mg on Y's site"}, "method": {"name": "r²SCAN supercell at one k-point, searched from several starting structures in PBEsol, corrected for its size, and set against HSE06's band edges", "program": "VASP 6.6.1, with our DFT code for the band edges and the permittivity, and pydefect 0.10.1 for the correction", "known_error": "Twenty-four acceptors' levels were 0.26 eV from measured ones on average, and mostly too deep, and localised holes were up to 0.8 eV too deep; formation energies were 0.5 eV off for Schottky and Frenkel pairs, nearly all in halides, and a like calculation of neutral oxygen vacancies was 0.8 eV off."}, "notes": ["Charges from +3 to −1 were calculated, in a supercell of 96 atoms whose images lie 11.3 Å apart. There, at one mean-value k-point, away from Γ, VASP relaxed 17 defect structures with PBEsol, and then, with r²SCAN, the best at each charge that the defect held. A relaxation stops, often at its first step in the second functional, once it is predicted to gain under 4 meV more in the first or 8 meV in the second, and that gain is counted. One that runs out of steps may have up to 50 meV left. The size correction (after Kumagai and Oba) uses a static permittivity of 9.0 to 11.9 by axis.", "The remaining notes are on the crystal's structure and ground state.", "The gap in r²SCAN is typically 20 to 30% too narrow, by our tests."], "caution": "Some of these results are doubtful; see the notes after them.", "values": {"host_band_gap_eV": 6.49, "stable_charges": [0, -1], "further_charges_may_be_stable": true, "transition_levels": [{"charges": "0/-1", "above_valence_band_eV": 1.8, "below_conduction_band_eV": 4.69, "kind": "hole localised at the defect"}], "formation_energy_with_fermi_level_at_valence_band_top_eV": {"+1": 2.08, "0": 1.48, "-1": 3.27}, "formation_energy_with_fermi_level_in_mid_gap_eV": 0.03, "growth_for_these_energies": {"favours_the_defect": "most", "chemical_potentials_from_elements_at_0_K_eV": {"Mg": -5.02, "Y": -8.7}, "in_equilibrium_with": ["O₂ gas at 1000 K and 1 bar", "solid K₃YSi₂O₇ (structure by analogy)", "solid Mg₂SiO₄ from the Materials Project", "solid Ba₂MgSi₂O₇ from the Materials Project", "solid K₂MgSi₄O₁₀ (structure by analogy)"]}, "unpaired_electrons": {"0": 1, "-1": 0}, "capture_of_a_carrier": {"charge_before": 0, "captures": "electron", "zero_phonon_line_eV": 4.69, "relaxation_energy_eV": 1.49, "mean_phonon_energy_meV": 74, "huang_rhys_factor": 20.0, "classical_barrier_to_nonradiative_capture_eV": 1.72, "emission_peak_if_radiative_eV": 3.2, "emission_width_at_300_K_eV": 0.83}}, "structure": {"cell": {"a": 9.78, "b": 5.729, "c": 14.237, "beta": 117.01}, "sites": [["K", "4e", 0.0041, 0.2347, 0.1351], ["Ba", "4e", 0.4648, 0.2309, 0.328], ["Y", "4e", 0.2612, 0.2406, 0.5218], ["Si", "4e", 0.171, 0.7447, 0.1464], ["Si", "4e", 0.3265, 0.7287, 0.3786], ["O", "4e", 0.0088, 0.2404, 0.4361], ["O", "4e", 0.1777, 0.7029, 0.7638], ["O", "4e", 0.2577, 0.0013, 0.6513], ["O", "4e", 0.2639, 0.5395, 0.6271], ["O", "4e", 0.2998, 0.0347, 0.9083], ["O", "4e", 0.3239, 0.5807, 0.9612], ["O", "4e", 0.4798, 0.7431, 0.3613]], "relaxed_in": "r²SCAN", "starting_structure": "a measured one from the Crystallography Open Database"}, "ground_state": {"method": "r²SCAN", "program": "our DFT code", "energy_above_hull_meV_per_atom": 0, "magnetic_order": "none"}, "notes_on_the_results": {"notes": ["Aligned by the mean electrostatic potential, HSE06's valence-band top lies 0.79 eV below r²SCAN's, and its conduction-band bottom 0.22 eV above r²SCAN's, whose gap is 5.47 eV with the supercell's settings. Unless it is said below, a deep level stays put while those edges move, so its depth changes by that edge's shift.", "At the level (0/−1) the hole is localised on a single O (one with 3 K, 1 Mg and 1 Si neighbours). Its energy is taken from the orbital that it empties, in the distorted cell with that orbital filled, since r²SCAN would spread it out, and moves with the valence-band top from r²SCAN to HSE06. It isn't known whether the defect can turn positive, since no starting structure put a second hole into the first one's distortion.", "At a charge of −1, it has 6 O at 2.11 to 2.26 Å, where Y had 6 O at 2.20 to 2.32 Å. At a charge of 0 the defect has the localised hole. 85% of its orbital is on one O. The O's bond to Si, of 1.60 Å, lengthens by 0.09 Å, its bond to Mg, of 2.13 Å, lengthens by 0.34 Å, and its 3 bonds to K, of 2.77 to 2.91 Å, lengthen by between 0.04 and 0.30 Å.", "At a charge of +1 it or the atoms near it can rearrange, but the best such structure that was found misses being stable by 0.61 eV where it comes nearest: it has 5 O at 2.00 to 2.10 Å, where Y had 6 O at 2.20 to 2.32 Å (of which 1 O is now 3.82 Å away), and lies 0.4 Å off the site, and one O atom has moved 1.7 Å away from the defect's site, and two O have formed a bond of 1.50 Å.", "At a charge of 0 the defect can capture an electron from the conduction-band bottom, which frees 4.69 eV. The atoms then move, by 3.5 amu^½ Å in mass-weighted distance, and give 1.49 eV to phonons, so the emission peaks at 3.20 eV. Of that relaxation, 0.40 eV is the correction for the cell's size, mostly for the ions' polarisation beyond it. The motion and its forces are only those within the cell. By the forces that set off that motion, the phonons' mean energy is 74 meV, and so the Huang–Rhys factor is 20. That makes the band 0.78 eV wide at half its height in the cold, and 0.83 eV at 300 K. The two states' parabolas cross 1.7 eV up, which is the classical barrier to capture without light. Any error in HSE06's gap passes into these energies. Stiff modes rule the phonons' mean energy, so the Huang–Rhys factor is a lower bound. In our tests in GaN, this method's emission peaks were 0.15 to 0.9 eV too low.", "At a charge of −1 at least one starting structure didn't settle, or rearranged the whole cell, and is left out.", "These further numbers aren't settled. A state at a charge of +2 isn't counted, since this method can't put a further, loosely held hole on the same footing as the trapped first one. If it is counted, then by r²SCAN's own states, at +3, +2, +1, 0 and −1, without the trapped one, (+2/−1) lies 0.62 eV above the valence-band top.", "By this method a hole also traps itself in the perfect crystal, by 0.70 eV, so no more than the rest of its depth binds it to the defect.", "O₂ is taken as no richer than at 1000 K and 1 bar, and all else is at 0 K. With the Fermi level less than 3.21 eV below the conduction-band bottom its energy is below zero, so it would form until it had pushed the Fermi level back.", "Only the nearest neighbours are listed, so longer bonds may be left out. HSE06 often makes so wide a gap too narrow, by a few tenths of an eV or, in the widest, by over 2 eV, so levels may lie further from one edge or both than is given, and one just inside the true gap may be missed. The edges' error also passes into the formation energies of charged states, and of those with a shallow or localised carrier."]}, "run_times": {"this_property": ["Our DFT code, r²SCAN single point (48 atoms, 18 k-points): 10 s on 16 vCPUs (AMD EPYC).", "Our DFT code, HSE06 single point (48 atoms, 8 k-points): 2.5 min on 32 vCPUs (AMD EPYC).", "Our DFT code, r²SCAN single point with band energies (48 atoms, 30 k-points, bands at 4 k-points): 16 s on 16 vCPUs (AMD EPYC).", "Our DFT code, r²SCAN DFPT Γ-point phonons, permittivity and Born charges with their ground state (48 atoms, 18 k-points, further k-points of its own for the field's response): 2.6 min on 16 vCPUs (AMD EPYC).", "pydefect, finite-size charge corrections, 25 runs: 2 to 4 s each on 4 vCPUs, summing to 65 s.", "Its runs, timed or not, include those on the perfect crystal, and any on an element, but not those behind its hull of competing phases."]}}